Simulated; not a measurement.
{"formula": "C9H8N2O6", "space_group": "P-1", "property": "relaxed structure and formation energy", "method": {"name": "r²SCAN+rVV10", "program": "dft", "known_error": "On molecular and organic crystals with hydrogen in our tests, none with a Hubbard U, it put 14 formation energies 0.1 eV per atom below their measured enthalpies, and made volumes 5% too small, on average. Its competing phases and elements may have used any of our builds. Put on one zero, their energies agreed within 0.13 meV per atom in nine of ten, but about one magnetic run in fifty ended in another state."}, "notes": ["The hull is built from a list of measured and predicted phases of these elements, in the same method. Most of those were relaxed by a learned potential and then loosely by DFT, which in a few left the potential's cell as it was.", "The formation energy leaves out zero-point energy, which matters with so much hydrogen, and in our tests those of compounds rich in N–H bonds lay 0.06 to 0.19 eV per atom below their measured enthalpies.", "The cohesive energy is relative to free atoms, and not to free molecules.", "An organic compound can lie far above the hull and still keep, since its bonds change only over high barriers.", "The groups are judged by their atoms' distances, and leave out bonds to metals.", "A label such as C1 counts that element's sites, in the structure's order.", "The formation energy is relative to graphite, H₂ molecules, O₂ molecules and N₂ molecules.", "Our list of phases has no other structure of this formula, so none was compared.", "In a crystal of molecules, the gap in r²SCAN+rVV10 was typically 35 to 45% narrower than by G₀W₀ in our tests."], "values": {"formation_energy_eV_per_atom": -0.411, "energy_above_hull_meV_per_atom": 308, "cohesive_energy_eV_per_atom": 5.0, "band_gap_eV": 2.11, "gap_is_direct": false, "least_direct_gap_eV": 2.18, "density_g_per_cm3": 1.71, "volume_Å3_per_atom": 9.3, "magnetic_order": "none", "covalent_groups_of_non_metals_per_formula_unit": {"C9H8N2O6": 1}, "dimensions_of_bonding": 0, "is_polar": false, "nearest_neighbours_Å": {"H–O": 0.99, "H–N": 1.02, "C–H": 1.08, "O–N": 1.22, "C–O": 1.23, "C–C": 1.38}, "neighbours": {"C1 and C2": "1 N at 1.39 to 1.46 Å and 2 C at 1.38 to 1.41 Å", "C3 and C6": "1 H at 1.08 Å and 2 C at 1.38 to 1.39 Å (C–C–C 119 to 120°)", "C4": "1 O at 1.34 Å and 2 C at 1.39 and 1.41 Å", "C5": "3 C (2 at 1.39 and 1 at 1.48 Å)", "C7": "2 O at 1.23 and 1.31 Å (124° apart) and 1 C at 1.48 Å", "C8": "1 O at 1.23 Å, 1 N at 1.36 Å and 1 C at 1.49 Å", "C9": "3 H at 1.09 Å and 1 C at 1.49 Å", "H1, H4, H5, H6 and H7": "1 C at 1.08 to 1.09 Å", "H2": "1 N at 1.02 Å, facing 1 O at 2.18 Å (N–H···O 160°)", "H3 and H8": "1 O at 0.99 to 1.01 Å, facing 1 O at 1.58 to 1.68 Å (O–H···O 159 to 177°)", "O1 and O5": "1 H at 0.99 to 1.01 Å and 1 C at 1.31 to 1.34 Å", "O2 and O3": "1 N at 1.22 to 1.23 Å", "O4 and O6": "1 C at 1.23 Å", "N1": "1 H at 1.02 Å and 2 C at 1.36 and 1.39 Å (C–N–C 127°)", "N2": "2 O at 1.22 and 1.23 Å (124° apart) and 1 C at 1.46 Å"}, "lowest_mixture_of_other_formulas": [{"formula": "NH4HCO3", "space_group": "Pccn", "share_of_atoms": 0.6, "formation_energy_eV_per_atom": -0.965, "structure_is_from": "the Materials Project"}, {"formula": "C", "share_of_atoms": 0.26}, {"formula": "C3H3O3N3", "space_group": "C2/c", "share_of_atoms": 0.08, "formation_energy_eV_per_atom": -0.711, "structure_is_from": "the Materials Project"}, {"formula": "CO2", "space_group": "Pa-3", "share_of_atoms": 0.06, "formation_energy_eV_per_atom": -1.384, "structure_is_from": "the Materials Project"}], "energy_above_that_mixture_meV_per_atom": 308}, "structure": {"cell": {"a": 7.06, "b": 7.401, "c": 10.313, "alpha": 106.83, "beta": 99.74, "gamma": 109.37}, "sites": [["C", "2i", 0.038, 0.0103, 0.2166], ["C", "2i", 0.0571, 0.8335, 0.2298], ["C", "2i", 0.0516, 0.2716, 0.6964], ["C", "2i", 0.11, 0.9291, 0.7276], ["C", "2i", 0.1941, 0.2063, 0.6404], ["C", "2i", 0.2246, 0.0368, 0.6568], ["C", "2i", 0.3205, 0.3277, 0.5707], ["C", "2i", 0.3471, 0.1683, 0.1444], ["C", "2i", 0.4263, 0.298, 0.0621], ["H", "2i", 0.0321, 0.4075, 0.6886], ["H", "2i", 0.0738, 0.2113, 0.1139], ["H", "2i", 0.2825, 0.7856, 0.7536], ["H", "2i", 0.3182, 0.361, 0.0256], ["H", "2i", 0.3386, 0.9891, 0.6154], ["H", "2i", 0.4233, 0.5761, 0.872], ["H", "2i", 0.4578, 0.2037, 0.9721], ["H", "2i", 0.4681, 0.6512, 0.5235], ["O", "2i", 0.1353, 0.7676, 0.7494], ["O", "2i", 0.1368, 0.716, 0.023], ["O", "2i", 0.2631, 0.6485, 0.201], ["O", "2i", 0.3144, 0.493, 0.5722], ["O", "2i", 0.4387, 0.2479, 0.511], ["O", "2i", 0.455, 0.0975, 0.2037], ["N", "2i", 0.1465, 0.1292, 0.1491], ["N", "2i", 0.1644, 0.7289, 0.147]], "relaxed_in": "r²SCAN+rVV10", "before_relaxation": {"source": "a measured one from the Crystallography Open Database", "space_group": "P-1", "cell": {"a": 7.119, "b": 7.484, "c": 10.735, "alpha": 105.98, "beta": 98.37, "gamma": 109.59}, "sites": [["C", "2i", 0.033, 0.0095, 0.2166], ["C", "2i", 0.0508, 0.8354, 0.228], ["C", "2i", 0.0564, 0.2689, 0.6989], ["C", "2i", 0.1129, 0.9308, 0.7276], ["C", "2i", 0.1954, 0.2049, 0.6432], ["C", "2i", 0.2258, 0.0377, 0.6573], ["C", "2i", 0.3211, 0.3256, 0.5723], ["C", "2i", 0.3446, 0.1726, 0.1496], ["C", "2i", 0.4249, 0.3026, 0.0691], ["H", "2i", 0.024, 0.382, 0.699], ["H", "2i", 0.082, 0.208, 0.127], ["H", "2i", 0.279, 0.786, 0.738], ["H", "2i", 0.318, 0.335, 0.03], ["H", "2i", 0.325, 0.989, 0.624], ["H", "2i", 0.462, 0.577, 0.875], ["H", "2i", 0.468, 0.229, 0.999], ["H", "2i", 0.485, 0.659, 0.524], ["O", "2i", 0.1361, 0.7682, 0.7475], ["O", "2i", 0.1397, 0.7263, 0.0313], ["O", "2i", 0.2616, 0.6612, 0.2009], ["O", "2i", 0.3073, 0.4835, 0.5701], ["O", "2i", 0.4425, 0.2536, 0.5181], ["O", "2i", 0.4485, 0.1098, 0.2109], ["N", "2i", 0.142, 0.1282, 0.149], ["N", "2i", 0.1631, 0.7361, 0.1493]]}}, "measured": ["Measured at 293 K: a = 7.119 Å, b = 7.484 Å, c = 10.735 Å, α = 105.98°, β = 98.37° and γ = 109.59° (Jedrzejas et al., Acta Crystallographica C, 1995; COD 2003947). The relaxed volume is 6.9% smaller. In the measured cell, the relaxed fractional coordinates put every atom but H within 0.13 Å of its measured place, and every H within 0.29 Å. A measured place of H is often rough, above all where it was found with X-rays, which hardly see H and put it too near the atom that it is bonded to."], "notes_on_the_results": {"notes": ["DFT reaches this structure both by itself and after a learned potential has taken the relaxation's first steps. No distortion of lower symmetry was looked for, except any that an order of spins or orbitals brings, so the crystal may be unstable against one.", "Its volume ends 7% smaller than in the measured structure from which it began. The calculation leaves out thermal and zero-point expansion.", "The strongest bonds, judged by their lengths, form separate C₉H₈O₆N₂ groups, and the shortest contact between those is H–O at 1.58 Å. Between atoms other than H it is O–O at 2.59 Å.", "No moments survive from a start with parallel spins.", "The band gap is indirect, from the zone-boundary point k = (0, 0.5, −0.5) to the zone-boundary point k = (0, 0.5, 0). The least direct gap lies at a point near k = (0.04, −0.51, 0.29). Here k is in the reciprocal axes of the conventional cell."]}, "run_times": {"relaxation_and_ground_state": ["The learned potential PET-MAD, first guess at the structure, which DFT may not use (50 atoms): 38 s on 4 vCPUs (AMD EPYC).", "r²SCAN+rVV10 single point, 2 runs (50 atoms, 24 k-points, spin-polarised): 12 s each on 16 vCPUs (AMD EPYC).", "r²SCAN+rVV10 relaxation, 5 runs (50 atoms): from 7 s (24 k-points, 2 steps) to 34 s (24 k-points, 15 steps) on 16 vCPUs, summing to 1.7 min.", "r²SCAN+rVV10 single point with band energies, 3 runs (50 atoms, 24 k-points): from 10 s (bands at 30 k-points) to 16 s (bands at 59 k-points) on 16 vCPUs (AMD EPYC), summing to 41 s.", "Together these used 47 vCPU-minutes."]}}